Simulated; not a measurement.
{"formula": "C12H10Co2O11S2", "space_group": "C2/c", "property": "effective masses", "method": {"name": "r²SCAN+rVV10 without spin–orbit coupling or phonons, as the bare bands' conductivity masses, averaged over each edge's carriers at 300 K", "program": "The DFT code and BoltzTraP2 26.3.1"}, "notes": ["A carrier's mass is the harmonic mean over directions.", "The distance to the next band is the least at one k-point, among the states within 0.1 eV of the edge.", "A density-of-states mass is that of one band with both spins which would hold as many carriers.", "The moments are held in their order, which a real crystal may have lost at 300 K. Another order, even of nearly the same energy, can halve or double a heavy mass.", "Values are capped at 50 mₑ. A heavier mass is only rough, and the interpolation's noise can make it far too light.", "Coordinates of k are in the reciprocal axes of the conventional cell.", "The remaining notes are on the crystal's structure and ground state.", "Without a U, the gap in r²SCAN+rVV10 of a compound with moments on an open d shell can be several times too narrow.", "r²SCAN+rVV10 can choose the wrong magnetic order, or give one to a crystal that really has none."], "caution": "Some of these results are doubtful; see the notes after them.", "structure": {"cell": {"a": 19.679, "b": 7.397, "c": 10.599, "beta": 102.58}, "sites": [["Co", "8f", 0.0069, 0.1764, 0.0841], ["H", "8f", 0.0302, 0.3154, 0.6449], ["H", "8f", 0.0344, 0.4396, 0.917], ["H", "8f", 0.041, 0.0637, 0.759], ["H", "8f", 0.1787, 0.4516, 0.0301], ["H", "8f", 0.1838, 0.0794, 0.9328], ["C", "8f", 0.1088, 0.3466, 0.3075], ["C", "8f", 0.1198, 0.0929, 0.6229], ["C", "8f", 0.1818, 0.3995, 0.3558], ["C", "8f", 0.1915, 0.0753, 0.6091], ["C", "8f", 0.2102, 0.4943, 0.467], ["C", "8f", 0.2171, 0.0101, 0.0131], ["O", "4e", 0, 0.0186, 0.25], ["O", "8f", 0.0136, 0.3194, 0.919], ["O", "8f", 0.0684, 0.3563, 0.3863], ["O", "8f", 0.0718, 0.023, 0.5329], ["O", "8f", 0.0919, 0.2918, 0.1924], ["O", "8f", 0.1077, 0.1723, 0.7205], ["S", "8f", 0.2438, 0.3288, 0.2759]], "relaxed_in": "r²SCAN+rVV10", "starting_structure": "a measured one from the Crystallography Open Database"}, "values": {"electron_mass_mₑ": 5.6, "electron_masses_by_direction_mₑ": {"at 5° from a": 2.5, "along b": 8.6, "at 5° from the normal to the ab plane": 49}, "electron_density_of_states_mass_mₑ": 5.2, "effective_density_of_conduction_states_at_300_K_per_cm3": 3e+20, "conduction_bottom_at": "near k = (0.84, 0, −0.56)", "distance_to_the_next_conduction_band_of_its_spin_eV": 0.0, "distance_to_the_conduction_bottom_of_the_other_spin_eV": 0.24, "hole_mass_mₑ": "over 50", "hole_masses_by_direction_mₑ": {"along c": 29, "along b": "over 50", "normal to the bc plane": "over 50"}, "hole_density_of_states_mass_mₑ": 14, "effective_density_of_valence_states_at_300_K_per_cm3": 1.3e+21, "valence_top_at": "zone-boundary point k = (0.5, 0.5, 0)", "distance_to_the_next_valence_band_of_its_spin_eV": 0.0, "distance_to_the_valence_top_of_the_other_spin_eV": 0.6}, "ground_state": {"method": "r²SCAN+rVV10", "program": "dft", "energy_above_hull_meV_per_atom": 159, "magnetic_order": "ferromagnetic", "kind_of_order_is_decided_in_this_method": false}, "notes_on_the_results": {"notes": ["The conduction band comes within 0.02 eV of its bottom at the zone-boundary point k = (1, 0, 0) too.", "The valence band comes within 0.02 eV of its top at the zone-boundary point k = (1, 0, 0) too.", "Holes, whose edge lies at the zone-boundary point k = (0.5, 0.5, 0): 28.8 mₑ along c, 320 along b and 670 normal to the bc plane, with a harmonic mean of 76. Their band comes within 0.02 eV of that edge at the zone-boundary point k = (1, 0, 0), where the gap counts as direct. Their density-of-states mass, that of one band with both spins which would hold as many carriers as all their valleys do, is 14.1 mₑ. At the edge's own wavevector, the next band of its spin lies 0.03 eV lower. Among the states within 0.1 eV of the edge, that vertical distance falls to zero. The other spin's edge lies about 0.60 eV lower.", "HSE06 puts the conduction bottom at zone-boundary point k = (1, 0, 0), so the electrons' masses may differ from these.", "HSE06 puts the valence top at Γ, so the holes' masses may differ from these.", "The gap of these bands, 1.55 eV, is well under HSE06's, 3.41, but HSE06 can overstate the gaps of such compounds, so either may be the nearer.", "The remaining notes are on the crystal's structure and ground state.", "The magnetic order is undecided, since the lowest states are too close to rank with confidence."], "on_the_method": {"known_error": "We have no test on magnets or on bands as narrow as its electrons' and holes', whose masses depend strongly on the functional, and whose real carriers often hop as small polarons."}}, "run_times": {"this_property": ["r²SCAN+rVV10 single point with band energies, 8 runs (74 atoms, 72 k-points, spin-polarised): from 61 s (bands at 1 k-point) to 3.9 min (bands at 160 k-points) on 16 vCPUs (AMD EPYC), summing to 24 min.", "BoltzTraP2, band interpolation and Boltzmann transport (74 atoms, 17 bands, 307 irreducible k-points): 4 s on 4 vCPUs (AMD EPYC).", "Together these used 6.3 vCPU-hours."]}}